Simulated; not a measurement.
{"formula": "Mg4Mo2O9", "space_group": "C2/c", "property": "Bader charges", "method": {"name": "r²SCAN+U (U = 2.7 eV on Mo), with Bader's analysis of the density", "program": "our DFT code", "known_error": "In our tests on over 100 crystals, our DFT code's and VASP's mean charges of an element differed by 0.01 e in the median, and by about 0.3 e at most, in perchlorates, where our DFT code's match a calculation with all the electrons."}, "notes": ["Sites are numbered by element in the order of the structure's list, and are given only where an element's atoms differ by 0.05 e or more.", "A Bader charge is not an oxidation state: in a salt it's usually smaller, and in an alloy it also counts how the atoms share the space.", "Our own script averages the atoms' charges, and gives any maximum of the density on a bond between two like atoms of a non-metal or metalloid to those atoms.", "The remaining notes are on the crystal's structure and ground state.", "The gap in r²SCAN+U may be too narrow, but a U on Mo or W can also open a gap in a crystal that is really a metal.", "r²SCAN+U can choose the wrong magnetic order, or give one to a crystal that really has none.", "A U can give moments to a compound with one d electron that really has none, as it does the metal SrVO₃, and VO₂, whose ions really pair."], "caution": "The crystal's structure or ground state is in some doubt; see the notes after the results.", "values": {"mean_charges_e": {"Mg": 1.76, "Mo": 2.64, "O": -1.37}, "charges_of_unlike_sites_e": {"O1": -1.39, "O2": -1.41, "O3": -1.39, "O4": -1.38, "O5": -1.28}, "mean_basin_volumes_Å3": {"Mg": 4.7, "Mo": 9.5, "O": 13.5}}, "structure": {"cell": {"a": 8.921, "b": 5.126, "c": 13.959, "beta": 90.92}, "sites": [["Mg", "8f", 0.1617, 0.0063, 0.4821], ["Mg", "8f", 0.1657, 0.0009, 0.6895], ["Mo", "8f", 0.0011, 0.4944, 0.644], ["O", "4e", 0, 0.7945, 0.25], ["O", "8f", 0.0233, 0.1686, 0.082], ["O", "8f", 0.1429, 0.3561, 0.2488], ["O", "8f", 0.1661, 0.3187, 0.5863], ["O", "8f", 0.1669, 0.3619, 0.9134]], "relaxed_in": "r²SCAN+U (U = 2.7 eV on Mo)", "starting_structure": "a calculated one from the Alexandria database"}, "ground_state": {"method": "r²SCAN+U", "program": "our DFT code", "energy_above_hull_meV_per_atom": 41, "magnetic_order": "ferromagnetic"}, "notes_on_the_results": {"notes": ["The remaining notes are on the crystal's structure and ground state.", "A U works against bonds between atoms of Mo or W, and favours moments in their place: in our tests with r²SCAN, it removed the pairs of MoO₂'s measured structure, and took the real La₂Mo₂O₇ from 9 to 67 meV per atom above the hull. Here such atoms have moments and lie near enough to bond, so those moments, the structure and any gap may be false, and the crystal may seem more stable than it is."]}, "run_times": {"this_property": ["Our DFT code, r²SCAN+U single point with Bader charges (30 atoms, 144 k-points, spin-polarised): 49 s on 16 vCPUs (AMD EPYC)."]}}